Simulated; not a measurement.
{"subject": "Diffusion of one Ti adatom on Pd(111)", "series": ["Adatoms on Pd(111), in which the adatom changes", "Ti adatoms on metals' close-packed faces, in which the substrate's metal changes"], "substrate": "The cell has Pd₆₄ and one adatom, in 10.96 × 10.96 Å at 60°, and is 22.1 Å high. It was cut from the fcc crystal (a = 3.875 Å in PBEsol), with close-packed rows along x, and its lowest 32 atoms are held. The clean slab was relaxed in each semilocal method, also from one random shake, which found nothing lower by over 0.02 eV. No other reconstruction was tried, whatever the real face does.", "method": {"PBEsol": "Plane-wave PAW in the DFT code, with a cutoff of 420 eV (the middle of a smooth one), 3 × 3 k-points centred on Γ, Gaussian smearing of 0.15 eV extrapolated to zero, and a dipole correction. Sites and saddles were run without spin, unless a test of each found a lower magnetic state. Each site and saddle is converged to 0.03 eV/Å on DFT's own forces, and each saddle's DFT curvature along its path is negative or nearly zero, unless a doubt says otherwise. Forces had an SCF tolerance of 1e-6 eV an atom, which is looser than the default. Each energy had the default, and the program's search for lower electronic states. In a magnetic slab that search keeps the order of the slab's moments.", "r²SCAN+rVV10": "Converged in the same way at its own lattice constant (+0.4%), with a cutoff of 450 eV. Its points began at PBEsol's, and it had no search of its own for other sites or paths.", "RPBE": "Converged in the same way at its own lattice constant (+2.7%), with a cutoff of 420 eV. Its points began at PBEsol's, and it had no search of its own for other sites or paths.", "search": "The learned potential PET-MAD-S v1.6.0 and then PET-OMAD-S v1.0.0, corrected to this case's 14 PBEsol points, proposed the structures. From 6 unlike places it found 2 sites and traced 2 paths between sites, and 4 exchanges with one surface atom, of which DFT followed the lowest if it came within about 0.6 eV of the hops. Every energy here is DFT's, but which sites a saddle joins, and the stability of each point in other directions, rest on that corrected potential. An exchange that DFT didn't follow can still end far below the adatom's lowest site.", "left_out": "The energies have no zero-point or thermal part, and no spin–orbit coupling. The cell is neutral, and the surface has no defects but those named."}, "known_errors": ["Against 87 measured barriers on flat faces, mostly of metals, r²SCAN+rVV10's median error is 26% (0.08 eV), more often too high than too low, which misses our mark of 20%. Between cases that share an adatom or a substrate and differ by over 0.1 eV, it has the right order in 169 of 186 pairs, with a mean error of 47% of the mean difference. The measurements have errors too, and those of different laboratories sometimes differ severalfold. On the 67 that all three have, the median errors are 25% in r²SCAN+rVV10, 26% in PBEsol and 19% in RPBE.", "Against 26 measured adsorption energies of metal atoms, nearly all on metals, r²SCAN+rVV10's median error is 26% (0.53 eV; always guessing the measured median gives 15%), and it binds too strongly in 21. That misses our mark of 10%.", "A harder search from other starts, begun on another potential, was made for 24 random cases of this sort. It changed none of 31 barriers by over 0.03 eV, and 2 more had a value in only one of the searches. Rearranged structures are only met by chance, and it met one over 0.1 eV below the usual search's lowest in 1 of those cases. In one its lowest site was 1.6 eV (20%) higher.", "In 15 random cases on flat metals, two more layers with a finer k-mesh and more vacuum changed barriers by a mean of 0.01 eV (2% of their mean size) and at most 0.03 eV, and adsorption energies by a mean of 0.04 eV (1% or less of their mean size) and at most 0.14 eV. In 1 case the larger cell gave no barrier. In one more the two cells' lowest sites were unlike structures, 2.8 eV apart.", "In 11 random cases on flat metals, a wider cell changed barriers by a mean of 0.01 eV (3% of their mean size) and at most 0.07 eV, and adsorption energies by a mean of 0.04 eV (1% of their mean size) and at most 0.11 eV. In one more the two cells' lowest sites were unlike structures, 1.1 eV apart."], "meanings": "An adsorption energy is from the clean slab and the free atom, and is negative where the atom binds. A barrier for hopping is the highest saddle on the lowest route that was found from the adatom's lowest site to a copy of it, less that site's energy. A structure counts as rearranged, and not as a site, if an atom of the slab has left its place, or if the adatom lies over 2 Å below where it would touch the slab from above (by covalent radii).", "doubts": ["Some of these results are doubtful; see the notes after them."], "energies_eV": {"barrier for hopping, in the easiest direction": {"PBEsol": 0.179, "r²SCAN+rVV10": 0.16, "RPBE": 0.127}, "adsorption energy": {"PBEsol": -6.948, "r²SCAN+rVV10": -5.9, "RPBE": -5.674}}, "agreement_between_methods": ["The barrier for hopping spans 0.052 eV among these 3 methods, or 33% of their mean size.", "The adsorption energy spans 1.274 eV among these 3 methods, or 21% of their mean size.", "They agree on the sign of each energy that more than one of them gives."], "rates_per_second": {"about": "At 25, 100, 250 and 400 °C, for crossing one copy of that saddle from the site that its barrier counts from, by transition-state theory with no tunnelling or recrossing. Every method takes PBEsol's prefactors, which treat the adatom alone, on a held slab, as a quantum harmonic oscillator. The prefactors haven't been checked against measurements, and an error of 0.1 eV in a barrier changes a rate 49-fold at 25 °C and 5.6-fold at 400 °C.", "hopping, in the easiest direction": {"prefactor": "4.0e12, 4.0e12, 4.0e12, 4.0e12 (from vibrations of 5.1, 5.2 and 8.6 THz at the site, and 6.7 and 8.6 THz across the saddle)", "note": "The barrier is under 3 kT from 250 °C in RPBE, and from 400 °C in r²SCAN+rVV10. The motion is then no longer by separate hops, and the rate is only a scale.", "PBEsol": "3.8e9, 1.5e10, 7.5e10, 1.8e11", "r²SCAN+rVV10": "7.9e9, 2.7e10, 1.1e11, 2.5e11", "RPBE": "2.8e10, 7.7e10, 2.4e11, 4.4e11", "fastest_over_slowest": "7.6, 5, 3.2, 2.5"}}, "routes_in_PBEsol": {"barrier for hopping, in the easiest direction": "Routes of this height span the whole plane. On the corrected potential one of them has 2 moves, of 1.6 and 1.6 Å, and advances by (-2.7, 0.0) Å."}, "sites_and_saddles_in_PBEsol": {"lowest site": {"place": "an hcp hollow (above an atom of the second layer)", "nearest_neighbours_A": "3 Pd at 2.25", "height_over_the_clean_slab's_outermost_atom_A": 1.5, "most_displaced_atom_of_the_slab": "Pd, by 0.13 Å", "adatom's_Bader_charge_e": 1.24, "adatom's_Hirshfeld_moment_muB": 0.0, "change_in_the_work_function_eV": -0.93, "atoms_around_the_adatom_A": "Ti 0.00 0.00 0.00; Pd -1.47 0.85 -1.47; Pd 0.00 -1.70 -1.47; Pd 1.48 0.85 -1.47; Pd -2.74 -1.58 -1.46; Pd 2.74 -1.58 -1.47; Pd 0.00 3.17 -1.47; Pd 0.00 0.00 -3.69"}, "saddle of the hop": {"energy_over_the_lowest_site_eV": 0.179, "place": "a bridge", "nearest_neighbours_A": "2 Pd at 2.20, 1 Pd at 2.55", "height_over_the_clean_slab's_outermost_atom_A": 1.49, "most_displaced_atom_of_the_slab": "Pd, by 0.21 Å", "adatom's_Bader_charge_e": 1.25, "adatom's_Hirshfeld_moment_muB": 0.0, "change_in_the_work_function_eV": -0.89, "adatom's_rough_share_of_the_motion_along_the_path": 0.9, "atoms_around_the_adatom_A": "Ti 0.00 0.00 0.00; Pd -0.69 1.42 -1.52; Pd 0.88 -1.31 -1.52; Pd -1.89 -1.09 -1.32; Pd 2.07 1.20 -1.34; Pd 0.77 0.45 -3.67; Pd -0.60 -3.55 -1.46; Pd -3.38 1.26 -1.46; Pd 3.56 -1.15 -1.47; Pd 0.78 3.66 -1.47"}, "other site 1": {"energy_over_the_lowest_site_eV": 0.075, "place": "an fcc hollow (above no atom of the second layer)", "nearest_neighbours_A": "3 Pd at 2.25", "height_over_the_clean_slab's_outermost_atom_A": 1.52, "most_displaced_atom_of_the_slab": "Pd, by 0.13 Å", "adatom's_Bader_charge_e": 1.24, "adatom's_Hirshfeld_moment_muB": 0.0, "change_in_the_work_function_eV": -0.91, "atoms_around_the_adatom_A": "Ti 0.00 0.00 0.00; Pd -1.48 -0.85 -1.46; Pd 1.48 -0.85 -1.46; Pd 0.00 1.70 -1.46; Pd 0.00 -3.17 -1.48; Pd -2.75 1.59 -1.48; Pd 2.75 1.59 -1.48; Pd 0.00 -1.58 -3.72; Pd -1.37 0.79 -3.72; Pd 1.37 0.79 -3.72"}}, "clean_surface": {"work_function_eV": {"PBEsol": 5.4, "r²SCAN+rVV10": 5.29, "RPBE": 5.04}, "top_layer's_d_band_centre_from_the_Fermi_level_eV": {"PBEsol": {"Pd": -1.79}}, "largest_Hirshfeld_moment_of_an_atom_muB": {"PBEsol": 0.0, "r²SCAN+rVV10": 0.5, "RPBE": 0.41}}, "free_atom": {"moment_muB": {"PBEsol": 4.0, "r²SCAN+rVV10": 4.0, "RPBE": 3.7}, "note": "Each is that method's lowest state, while the real atom has 2 unpaired electrons (by ASE's table)."}, "notes_on_the_results": {"doubts": ["For the lowest site, saddle of the hop and other site 1, the program warned in RPBE that it couldn't confirm the electronic state as the lowest.", "The clean slab is magnetic in r²SCAN+rVV10 (up to 0.50 μB on an atom) and RPBE (up to 0.41 μB on an atom), but not in PBEsol. That magnetism may be an error of the functional, which its values then carry."]}, "run_times": ["r²SCAN+rVV10 relaxation of a bulk metal in the DFT code (1 atoms): 9 s on 8 vCPUs (AMD EPYC).", "r²SCAN+rVV10 relaxation of a clean slab (64 atoms): 696 s on 16 vCPUs (AMD EPYC).", "PBEsol relaxation of a bulk metal in the DFT code (1 atoms): 7 s on 8 vCPUs (AMD EPYC).", "PBEsol relaxation of a clean slab, 2 runs (64 atoms): 76 to 222 s each on 16 vCPUs (AMD EPYC).", "search for sites and paths on the learned potential PET-MAD-S v1.6.0 (65 atoms): 279 s on 8 vCPUs (AMD EPYC).", "PBEsol single points that steer the search in the DFT code, 4 runs (65 atoms): 98 to 263 s each on 16 vCPUs (AMD EPYC, Intel Xeon).", "search for sites and paths on the learned potential PET-OMAD-S v1.0.0, corrected to the DFT points so far, 2 runs (65 atoms): 181 to 201 s each on 8 vCPUs (AMD EPYC).", "PBEsol points that settle a minimum, and its search for lower states, in the DFT code, 2 runs (65 atoms): 257 to 286 s each on 16 vCPUs (AMD EPYC).", "PBEsol points that settle a saddle, and its search for lower states, in the DFT code (65 atoms): 981 s on 16 vCPUs (Intel Xeon).", "PBEsol single point of a clean slab, with the search for lower states, in the DFT code (64 atoms): 229 s on 16 vCPUs (AMD EPYC).", "PBEsol states of a free atom in the DFT code (1 atoms): 24 s on 8 vCPUs (AMD EPYC).", "PBEsol single points for the adatom's vibrations in the DFT code, 2 runs (65 atoms): 249 to 294 s each on 16 vCPUs (AMD EPYC 9755).", "r²SCAN+rVV10 single point of a clean slab, with the search for lower states, in the DFT code (64 atoms): 250 s on 16 vCPUs (AMD EPYC).", "r²SCAN+rVV10 states of a free atom in the DFT code (1 atoms): 146 s on 8 vCPUs (AMD EPYC).", "r²SCAN+rVV10 points that settle a minimum, and its search for lower states, in the DFT code, 2 runs (65 atoms): 496 to 571 s each on 16 vCPUs (AMD EPYC, Intel Xeon).", "r²SCAN+rVV10 points that settle a saddle, and its search for lower states, in the DFT code (65 atoms): 695 s on 16 vCPUs (Intel Xeon).", "RPBE relaxation of a bulk metal in the DFT code (1 atoms): 12 s on 8 vCPUs (AMD EPYC).", "RPBE relaxation of a clean slab, 2 runs (64 atoms): 30 to 203 s each on 16 vCPUs (AMD EPYC).", "RPBE single point of a clean slab, with the search for lower states, in the DFT code (64 atoms): 193 s on 16 vCPUs (AMD EPYC).", "RPBE states of a free atom in the DFT code (1 atoms): 65 s on 8 vCPUs (AMD EPYC).", "RPBE points that settle a minimum, and its search for lower states, in the DFT code, 2 runs (65 atoms): 744 to 1,145 s each on 16 vCPUs (Intel Xeon).", "RPBE points that settle a saddle, and its search for lower states, in the DFT code (65 atoms): 821 s on 16 vCPUs (Intel Xeon)."]}